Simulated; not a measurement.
{"series": "Sb in silicides, on a metal's site", "what_changes": "the host", "about": "These values are gathered from the members' own records, and the series may have further members that aren't given here. A pair of members is compared in the methods that have both. The methods disagree on it if two put it in opposite orders, each by more than any stated margin, and it's otherwise too close to tell if one is within that margin. Signs are counted likewise. A percentage is null where the mean size is within the margin. Agreement between methods doesn't show that they're right.", "quantities": [{"quantity": "the solution energy from the guest's element, with the replaced atom going to its own pure element, in eV", "methods_and_checks": [{"for": ["C49 TiSi₂ (Ti site)", "TiSi (Ti site)", "TiSi₂ (Ti site)", "Ti₅Si₃ (Ti site)", "CoSi₂ (Co site)", "NiSi (Ni site)", "NiSi₂ (Ni site)", "Ni₂Si (Ni site)", "ZrSi₂ (Zr site)", "NbSi₂ (Nb site)", "MoSi₂ (Mo site)", "Mo₃Si (Mo site)", "CsCl-type RuSi (Ru site)", "RhSi (Rh site)", "Pd₂Si (Pd site)", "TaSi₂ (Ta site)", "WSi₂ (W site)", "IrSi (Ir site)"], "about": "Calculated in the DFT code at 0 K, at r²SCAN's structures, which began from a learned potential's search. The other methods are single points. These solution energies haven't been checked against measurements."}, {"for": ["VSi₂ (V site)", "CoSi (Co site)"], "about": "The other methods are single points. These solution energies haven't been checked against measurements."}], "members": [{"member": "C49 TiSi₂ (Ti site)", "r²SCAN": 6.74, "PBEsol": 6.34, "RPBE": 5.94, "optB86b-vdW": 6.16}, {"member": "TiSi (Ti site)", "r²SCAN": 5.39, "PBEsol": 4.9, "RPBE": 4.78, "optB86b-vdW": 4.92}, {"member": "TiSi₂ (Ti site)", "r²SCAN": 5.62, "PBEsol": 5.22, "RPBE": 5.15, "optB86b-vdW": 5.19}, {"member": "Ti₅Si₃ (Ti site)", "r²SCAN": 2.9, "PBEsol": 2.52, "RPBE": 2.71, "optB86b-vdW": 2.63}, {"member": "VSi₂ (V site)"}, {"member": "CoSi (Co site)"}, {"member": "CoSi₂ (Co site)", "r²SCAN": 3.92, "PBEsol": 4.04, "RPBE": 3.82, "optB86b-vdW": 4.02}, {"member": "NiSi (Ni site)", "r²SCAN": 5.19, "PBEsol": 4.95, "RPBE": 4.78, "optB86b-vdW": 4.94}, {"member": "NiSi₂ (Ni site)", "r²SCAN": 6.15, "PBEsol": 5.58, "RPBE": 5.07, "optB86b-vdW": 5.28}, {"member": "Ni₂Si (Ni site)", "r²SCAN": 4.44, "PBEsol": 4.15, "RPBE": 4.04, "optB86b-vdW": 4.18}, {"member": "ZrSi₂ (Zr site)", "r²SCAN": 5.37, "PBEsol": 5.19, "RPBE": 4.93, "optB86b-vdW": 5.06}, {"member": "NbSi₂ (Nb site)", "r²SCAN": 6.25, "PBEsol": 5.58, "RPBE": 5.59, "optB86b-vdW": 5.56}, {"member": "MoSi₂ (Mo site)", "note": "Its own record lists a doubt.", "r²SCAN": 7.68, "PBEsol": 6.91, "RPBE": 6.84, "optB86b-vdW": 6.82}, {"member": "Mo₃Si (Mo site)", "r²SCAN": 3.69, "PBEsol": 3.43, "RPBE": 3.45, "optB86b-vdW": 3.51}, {"member": "CsCl-type RuSi (Ru site)", "note": "Its own record lists a doubt.", "r²SCAN": 7.27, "PBEsol": 6.48, "RPBE": 6.35, "optB86b-vdW": 6.43}, {"member": "RhSi (Rh site)", "r²SCAN": 4.25, "PBEsol": 4.09, "RPBE": 3.91, "optB86b-vdW": 3.9}, {"member": "Pd₂Si (Pd site)", "r²SCAN": 1.96, "PBEsol": 2.02, "RPBE": 1.73, "optB86b-vdW": 1.97}, {"member": "TaSi₂ (Ta site)", "r²SCAN": 6.49, "PBEsol": 5.73, "RPBE": 5.69, "optB86b-vdW": 5.71}, {"member": "WSi₂ (W site)", "note": "Its own record lists a doubt.", "r²SCAN": 7.59, "PBEsol": 6.8, "RPBE": 6.67, "optB86b-vdW": 6.69}, {"member": "IrSi (Ir site)", "r²SCAN": 3.16, "PBEsol": 3.17, "RPBE": 2.92, "optB86b-vdW": 2.83}]}, {"quantity": "the migration barrier of the guest and a vacancy as a pair, along the easiest direction, in eV"}, {"quantity": "the activation energy at a fixed concentration of vacancies, in eV"}, {"quantity": "the binding energy of the lowest pair of the guest and a vacancy, positive where they attract, in eV"}]}